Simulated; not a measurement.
{"formula": "C10H12N2O5S", "space_group": "P2_1", "property": "refractive index and optical absorption", "method": {"name": "r²SCAN+rVV10 by independent particles, moved to HSE06's gap, without excitons, local fields, phonons or spin–orbit coupling", "program": "dft", "known_error": "In our tests on three crystals of molecules or rare-gas atoms the refractive index was 6 to 9% too high, partly because their relaxed cells are denser than the measured ones."}, "notes": ["Local fields, which are strong in a molecule or a molecular ion, would lower the index most along its bonds, and can halve the birefringence, though they hardly changed a carbonate's.", "The onsets rest on HSE06's gap, which is too narrow in such crystals, and leave out excitons, which lower a real edge and so take back much of that error, or reverse it. In our two tests, that gap lay 0.3 and 0.4 eV above the measured edge of absorption.", "Coordinates of k are in the reciprocal axes of the conventional cell.", "The remaining notes are on the crystal's structure and ground state.", "In a crystal of molecules, the gap in r²SCAN+rVV10 was typically 35 to 45% narrower than by G₀W₀ in our tests."], "values": {"refractive_index_at_long_wavelengths": 1.69, "electronic_permittivity": 2.86, "refractive_index_at_589_nm": 1.72, "refractive_index_at_589_nm_by_polarisation": {"at 42° from a": 1.65, "along b": 1.72, "at 39° from c": 1.79}, "birefringence_at_long_wavelengths": 0.127, "birefringence_at_589_nm": 0.143, "abbe_number": 31, "onset_of_direct_absorption_at_1_per_μm_eV": 5.07, "onset_above_band_gap_eV": 0.14, "onset_of_direct_absorption_at_10_per_μm_eV": 5.12, "direct_absorption_at_589_nm_per_μm": 0, "efficiency_of_an_ideal_solar_cell_0.5_μm_thick_by_direct_absorption_percent": 0.0}, "structure": {"cell": {"a": 10.346, "b": 5.083, "c": 10.824, "beta": 92.95}, "sites": [["C", "2a", 0.0004, 0, 0.1789], ["C", "2a", 0.0414, 0.1857, 0.6155], ["C", "2a", 0.0619, 0.6284, 0.3119], ["C", "2a", 0.0812, 0.7881, 0.2097], ["C", "2a", 0.1016, 0.5554, 0.7468], ["C", "2a", 0.1214, 0.3998, 0.6438], ["C", "2a", 0.3501, 0.9515, 0.4178], ["C", "2a", 0.3857, 0.1847, 0.7783], ["C", "2a", 0.4003, 0.8155, 0.304], ["C", "2a", 0.4537, 0.3737, 0.6973], ["H", "2a", 0.0175, 0.1199, 0.0987], ["H", "2a", 0.0598, 0.0637, 0.5362], ["H", "2a", 0.1252, 0.4625, 0.333], ["H", "2a", 0.1653, 0.7192, 0.7697], ["H", "2a", 0.1995, 0.4439, 0.5841], ["H", "2a", 0.3062, 0.1413, 0.944], ["H", "2a", 0.3163, 0.106, 0.1896], ["H", "2a", 0.3628, 0.9027, 0.5999], ["H", "2a", 0.3778, 0.4458, 0.9204], ["H", "2a", 0.3845, 0.6038, 0.3128], ["H", "2a", 0.411, 0.3531, 0.6035], ["H", "2a", 0.4407, 0.5762, 0.7273], ["O", "2a", 0.1938, 0.8615, 0.0034], ["O", "2a", 0.2563, 0.4676, 0.1295], ["O", "2a", 0.2946, 0.1624, 0.4138], ["O", "2a", 0.3546, 0.9615, 0.7388], ["O", "2a", 0.381, 0.814, 0.5177], ["N", "2a", 0.3374, 0.9093, 0.1891], ["N", "2a", 0.3612, 0.2596, 0.8921], ["S", "2a", 0.2179, 0.7404, 0.1227]], "relaxed_in": "r²SCAN+rVV10", "starting_structure": "a measured one from the Crystallography Open Database"}, "ground_state": {"method": "r²SCAN+rVV10", "program": "dft", "energy_above_hull_meV_per_atom": 198, "magnetic_order": "none"}, "notes_on_the_results": {"notes": ["Every transition is moved up by 0.84 eV, which makes the least direct gap 5.04 eV, as in HSE06. The band gap in HSE06 is 4.93 eV, and without phonons nothing is absorbed between the two.", "The transition across r²SCAN+rVV10's least direct gap, at the zone-boundary point k = (0.5, 0, 0), is weak: its Kane energy 2|p|²/m is 0.26 eV, as a mean over polarisations. The first transition at that point whose mean Kane energy is 1 eV or more lies 0.19 eV higher. But absorption is strong just above that gap, so the transition across the least direct gap doesn't describe the edge.", "The polarisations' onsets lie close together: their spread, from where one reaches 1 per μm to where all do, is 0.06 eV.", "Up to 12 eV, the mean ε₂, smoothed by 0.1 eV, has peaks of 2.8 at 5.4 eV, 3.0 at 6.2 eV, 1.6 at 7.5 eV and 1.2 at 8.4 eV.", "The remaining notes are on the crystal's structure and ground state.", "Its volume ends 5% smaller than in the measured structure from which it began. The calculation leaves out thermal and zero-point expansion."]}, "run_times": {"this_property": ["HSE06 single point with band energies (60 atoms, 12 k-points, bands at 7 k-points): 34 s on 16 vCPUs (AMD EPYC).", "r²SCAN+rVV10 single point with independent-particle optics (60 atoms, 36 k-points, 18-point k-mesh for the optics, 239 bands, k·p interpolation between the k-points): 35 s on 16 vCPUs (AMD EPYC).", "r²SCAN+rVV10 single point with independent-particle optics (60 atoms, 36 k-points, 1 k-point for the optics, 89 empty bands): 31 s on 16 vCPUs (AMD EPYC).", "Together these used 27 vCPU-minutes."]}}